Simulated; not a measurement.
{"formula": "Cs2TcI5Br", "space_group": "I4mm", "property": "magnetic ground state among collinear orders", "method": {"name": "r²SCAN+rVV10", "program": "dft", "known_error": "On insulators without a U in our tests, it told rightly whether a magnet has a net moment or is an antiferromagnet in 124 of 135, missed measured ordered moments by 0.4 μB on average, and gave an order to 9 of 22 that really have none. Its competing phases and elements may have used any of our builds. Put on one zero, their energies agreed within 0.13 meV per atom in nine of ten, but about one magnetic run in fifty ended in another state."}, "notes": ["The moments are spins alone, and a site's is that within a sphere whose radius is about 0.4 of its atom's shortest bond. That holds only a third to three quarters of a 4d or 5d ion's spin.", "The values with spin–orbit coupling rest on a further run, with no atom moved and the spins started along c. All the others leave it out.", "Without a U, the gap in r²SCAN+rVV10 of a compound with moments on an open d shell can be several times too narrow.", "With spin–orbit coupling a gap in r²SCAN+rVV10 is usually too narrow, so it needn't be nearer the real one than the gap without."], "caution": "Some of these results are doubtful; see the notes after them.", "values": {"magnetic_order": "antiferromagnetic", "kind_of_order_is_decided_in_this_method": true, "net_moment_μB_per_formula_unit": 0.0, "site_moments_μB": {"Tc": [2.23, -2.23], "Br": [0.04, -0.04]}, "with_spin_orbit": {"sizes_of_spin_moments_μB": {"Tc": 2.22}}, "without_it_on_the_same_k_points": {"sizes_of_spin_moments_μB": {"Tc": 2.23}}, "list_of_orders": [{"order": "the ground state's order (spins opposed in half of the Tc–Tc pairs at 7.98 Å)", "energy_meV_per_magnetic_atom": -11.8}, {"order": "spins opposed in all of the Tc–Tc pairs at 7.98 Å", "energy_meV_per_magnetic_atom": -9.4}, {"order": "parallel spins", "energy_meV_per_magnetic_atom": 0}, {"order": "no moments", "energy_meV_per_magnetic_atom": 1446}]}, "structure": {"cell": {"a": 7.991, "c": 11.266}, "sites": [["Cs", "4b", 0, 0.5, 0], ["Tc", "2a", 0, 0, 0.248], ["I", "2a", 0, 0, 0.4904], ["I", "8c", 0.2429, 0.2429, 0.2497], ["Br", "2a", 0, 0, 0.0226]], "relaxed_in": "r²SCAN+rVV10", "starting_structure": "a calculated one from the Alexandria database"}, "ground_state": {"method": "r²SCAN+rVV10", "program": "dft", "energy_above_hull_meV_per_atom": 6}, "notes_on_the_results": {"notes": ["By their coarse meshes of k-points, the list's energies can be several meV off.", "Spins are opposed in 2/3 of the Tc–Tc pairs at 7.98 Å and in none at 11.27 Å. The spins form alternating (110) layers, 5.7 Å apart. With its spins parallel, the net moment is 3.00 μB per formula unit, which counts the spin outside the spheres too.", "This is the lowest state found from four collinear starts. The list's distances and energies, per Tc, are from rougher runs with fewer k-points, on the structure relaxed from parallel spins. With the two compared states relaxed and with the full k-points, this state lies 11.6 meV per Tc below parallel spins. In the list, the state at +1446 is a metal."]}}